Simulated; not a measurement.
{"formula": "LiTaO3", "space_group": "R3c", "property": "a dopant's or impurity's charge states, levels and formation energy", "of": {"defect": "As on Li's site"}, "series": ["Guests on Li's site in LiTaO3 (R3c)", "As on Li's site in different crystals"], "results": {"r²SCAN": {"method": {"name": "r²SCAN supercell at one k-point, searched from several starting structures in PBEsol, corrected for its size, and set against HSE06's band edges, with the energies of the states that are stable or nearly so from a larger supercell of 190 atoms", "program": "VASP 6.6.1 for the supercells and the alignment of the band edges, and our DFT code for the host's permittivities, gap in HSE06 and competing phases, with our own scripts for the search, the relaxations and the size correction", "known_error": "As it's run here, against 16 measured levels of s and p elements on a site (12 in Si or Ge), this method was 0.09 eV off on average, or 7% of the gap (34% at worst), where guessing mid-gap is 31% off. That passed our mark. It gave no value for 2 more. The tests of the method as it's run here weren't blind: the calculation, and our rules for which values count, were refined after results on those cases had been seen, though nothing was fitted to them. Formation energies were checked only for 8 interstitial 3d metals in Si, and were 0.43 eV (16%) from measured ones on average, and mostly too low.", "formation_energies": "They are VASP's, all lowered by 0.07 eV, which is our DFT code's difference from it on single points at a charge of +4, each with its own elements. That is because VASP's PAW files here are lighter."}, "values": {"host_band_gap_in_HSE06_eV": 5.44, "stable_charges": [4, 2], "further_charges_may_be_stable": true, "transition_levels": [{"charges": "+4/+2", "above_valence_band_eV": 2.92, "below_conduction_band_eV": 2.51}], "formation_energy_with_fermi_level_at_valence_band_top_eV": {"+4": -10.66, "+3": -7.15, "+2": -4.82}, "formation_energy_with_fermi_level_in_mid_gap_eV": 0.21, "growth_for_these_energies": {"favours_the_defect": "most", "chemical_potentials_from_elements_at_0_K_eV": {"As": 0.0, "Li": -2.81}, "in_equilibrium_with": ["elemental As", "solid As₂O₃ from the Materials Project", "solid LiTa₃O₈ from the Materials Project"]}}, "bader_charges": {"method": "Bader's partition of r²SCAN's density in our DFT code, on VASP's structures and spins, in units of e. They are usually much smaller than formal charges.", "by_the_cell's_charge": {"+4": {"guest": 2.86, "atom_that_it_replaces": 0.91, "nearest_neighbours": [{"element": "O", "count": 6, "mean_charge": -1.29, "in_the_perfect_crystal": -1.32}]}, "+2": {"guest": 1.81, "atom_that_it_replaces": 0.91, "nearest_neighbours": [{"element": "O", "count": 6, "mean_charge": -1.29, "in_the_perfect_crystal": -1.32}]}}}, "second_code": {"method": "Our DFT code repeated the stable states in r²SCAN as single points on VASP's structures and spins, with its own PAW files and its own energies of the elements. It then searched each for a lower electronic state, with the spin free and the atoms held. The structures, the band edges, any change in a larger supercell and any hydrogen-like estimate are taken from the first calculation, so those aren't checked.", "levels_above_valence_band": {"(+4/+2)": {"VASP_eV": 2.92, "dft_eV": 2.94, "difference_as_percent_of_the_gap": 0.3}}, "formation_energy_from_the_elements_in_mid_gap": {"VASP_eV": 3.08, "dft_eV": 3.02, "difference_as_percent": -2.1}, "search_by_charge": {"+4": "It found no state more than 0.05 eV lower.", "+2": "It found no state more than 0.05 eV lower."}}, "g0w0": {"method": "Our DFT code ran G₀W₀ from r²SCAN, without spin–orbit coupling, on the host's own cell, with a k-mesh of 3×3×3, and on the defect's closed shells, with the supercell's 80 sites and one k-point. A closed shell's quasiparticle gives the level with the atoms held, and our own code corrects that for the cell's size, taking its charge as a point. VASP's energy of the relaxation that follows is added where an electron leaves, and subtracted where one arrives. A level that takes several electrons at once is the mean of its steps. These levels weren't converged in the cell's size or checked against measurements, and a d or f level can depend strongly on the functional from which G₀W₀ starts.", "host's_gap_eV": 5.8, "levels": {"(+4/+2)": {"r²SCAN's_level_as_percent_of_HSE06's_gap": 54, "G₀W₀'s_level_above_its_valence_band_eV": 3.09, "as_percent_of_its_gap": 53, "steps": [{"from_charge": 4, "to_charge": 3, "G₀W₀'s_level_with_the_atoms_held_eV": 5.07, "r²SCAN's_relaxation_energy_eV": 1.25, "change_in_a_larger_supercell_eV": 0.02}, {"from_charge": 2, "to_charge": 3, "G₀W₀'s_level_with_the_atoms_held_eV": 1.14, "r²SCAN's_relaxation_energy_eV": 1.18, "change_in_a_larger_supercell_eV": 0.01}]}}}}, "HSE06": {"method": {"name": "HSE06 supercell at one k-point, with the atoms relaxed from where r²SCAN left them after a search in PBEsol, and corrected for its size, with r²SCAN's changes of energy in a larger supercell of 190 atoms", "program": "Our DFT code, after the semilocal runs in VASP 6.6.1, with our own scripts for the search, the relaxations and the size correction", "known_error": "As it's run here, against 18 measured levels of s and p elements on a site (13 in Si or Ge), this method was 0.08 eV off on average, or 9% of the gap (36% at worst), and mostly too high, where guessing mid-gap is 32% off. That passed our mark. The tests of the method as it's run here weren't blind: the calculation, and our rules for which values count, were refined after results on those cases had been seen, though nothing was fitted to them."}, "values": {"host_band_gap_eV": 5.43, "stable_charges": null, "transition_levels": [{"charges": "+4/+2", "above_valence_band_eV": 2.98, "below_conduction_band_eV": 2.45}, {"charges": "+2/+1", "above_valence_band_eV": null, "below_conduction_band_eV": null}, {"charges": "+1/0", "above_valence_band_eV": null, "below_conduction_band_eV": null}]}}, "DD-RSH-CAM": {"method": {"name": "DD-RSH-CAM supercell at one k-point, with the atoms relaxed from where r²SCAN left them after a search in PBEsol, and corrected for its size, with r²SCAN's changes of energy in a larger supercell of 190 atoms", "program": "Our DFT code, after the semilocal runs in VASP 6.6.1, with our own scripts for the search, the relaxations and the size correction", "known_error": "As it's run here, against 16 measured levels of s and p elements on a site (13 in Si or Ge), this method was 0.10 eV off on average, or 10% of the gap (42% at worst), and mostly too high, where guessing mid-gap is 31% off. That passed our mark. It gave no value for 2 more. The tests of the method as it's run here weren't blind: the calculation, and our rules for which values count, were refined after results on those cases had been seen, though nothing was fitted to them."}, "values": {"host_band_gap_eV": 6.54, "stable_charges": null, "transition_levels": [{"charges": "+4/+2", "above_valence_band_eV": 3.89, "below_conduction_band_eV": 2.65}, {"charges": "+2/+1", "above_valence_band_eV": null, "below_conduction_band_eV": null}, {"charges": "+1/0", "above_valence_band_eV": null, "below_conduction_band_eV": null}]}}}, "agreement": "This defect has no settled list of stable charges in HSE06 or DD-RSH-CAM, so the functionals aren't compared on those, or on whether it has donor or acceptor levels. The one level that can be compared is (+4/+2): r²SCAN, HSE06 and DD-RSH-CAM put it 54%, 55% and 59% of the way up their gaps, and differ by 5% of the gap. Levels that aren't settled in HSE06 and DD-RSH-CAM are left out of this comparison, and may differ more. These results aren't independent: the hybrids start from r²SCAN's structures and spins, or from each other's, and try no other charge, and r²SCAN takes HSE06's band edges.", "formation_energy_from_the_elements_in_mid_gap": {"about": "The guest comes from its element at 0 K, and any atom that it replaces returns to its own, so no compound limits their chemical potentials. The Fermi level is in the middle of HSE06's gap, and each method has its own lowest charge there. The elements have r²SCAN's structures and magnetic orders in each method, but for weak moments and moves worth under 0.05 eV, and any change that r²SCAN found in a larger supercell is added in each. Unless it's noted otherwise, the r²SCAN and rev-vdW-DF2 values are VASP's, shifted by our DFT code's difference from it on single points in r²SCAN. The HSE06 value comes from the same code and supercells as its levels, with no dispersion forces. The rev-vdW-DF2 value comes from single points in VASP on r²SCAN's structures and spins, at each charge within 0.5 eV of the lowest in r²SCAN. HSE06's and rev-vdW-DF2's formation energies haven't been checked against measurements. The charge in mid-gap is +4 in r²SCAN, +2 in rev-vdW-DF2.", "r²SCAN": {"program": "VASP, shifted towards our DFT code", "charge": 4, "energy_eV": 3.02}, "HSE06": {"no_value": "It isn't settled in this method."}, "rev-vdW-DF2": {"program": "VASP, shifted towards our DFT code", "charge": 2, "energy_eV": 3.03}, "agreement": {"on_the_sign": "they agree", "spread_eV": 0.01, "spread_as_percent_of_the_mean_size": 0}}, "explaining_quantities": {"about": "These are for the first supercell, and the charges that came out stable, except those whose energy is only an estimate. Each functional relaxes from the last one's structure, and stops once it's predicted to gain under 8 meV more (16 in r²SCAN, after its first step), so distances may be a few hundredths of an Å off its own minimum, or still the last one's. One k-point can split bonds that should be equal, by as much as 6% for a soft centre in a narrow gap, and so a splitting of that size doesn't show a real distortion. A guest's move off its site may be false too. Orbitals are Kohn–Sham ones at the supercell's one k-point, which misses the band edges, and count from that functional's own valence-band top with no correction for the cell's charge, so they aren't transition levels. The nearest atoms needn't all be bonded.", "host_band_edges_on_r²SCAN's_structure_with_the_mean_potentials_aligned": {"r²SCAN": {"valence_band_top_eV": 0.0, "conduction_band_bottom_eV": 4.33}, "HSE06": {"valence_band_top_eV": -0.72, "conduction_band_bottom_eV": 4.71}}, "host_static_permittivity_in_r²SCAN_principal_values": [34.2, 39.5, 39.5], "r²SCAN": {"moments_and_shares": "within VASP's atomic spheres", "nearest_atoms_of_the_replaced_atom_Å": {"O": [2.03, 2.03, 2.03, 2.27, 2.28, 2.28]}, "by_charge": {"+4": {"nearest_atoms_Å": {"O": [1.82, 1.82, 1.83, 1.9, 1.9, 1.9]}, "guest_off_its_site_Å": 0.25, "largest_move_of_a_host_atom_Å": 0.32, "the_cell's_moment_μB": 0, "highest_filled_orbital": {"eV": -0.06, "percent_on_the_guest": 0}, "lowest_empty_orbital": {"eV": 3.9, "percent_on_the_guest": 20}}, "+2": {"nearest_atoms_Å": {"O": [2.0, 2.02, 2.03, 2.19, 2.21, 2.22]}, "guest_off_its_site_Å": 0.13, "largest_move_of_a_host_atom_Å": 0.18, "the_cell's_moment_μB": 0, "highest_filled_orbital": {"eV": 1.18, "percent_on_the_guest": 23}, "lowest_empty_orbital": {"eV": 4.35, "percent_on_the_guest": 0}}}}, "HSE06": {"moments_and_shares": "Hirshfeld's and Voronoi's, in our DFT code", "nearest_atoms_of_the_replaced_atom_Å": {"O": [2.04, 2.04, 2.05, 2.28, 2.28, 2.29]}, "by_charge": {"+4": {"is_settled": false, "nearest_atoms_Å": {"O": [1.81, 1.81, 1.81, 1.89, 1.89, 1.89]}, "guest_off_its_site_Å": 0.27, "largest_move_of_a_host_atom_Å": 0.35, "the_cell's_moment_μB": 0, "highest_filled_orbital": {"eV": -0.07, "percent_on_the_guest": 0}, "lowest_empty_orbital": {"eV": 5.15, "percent_on_the_guest": 13}}, "+2": {"is_settled": false, "nearest_atoms_Å": {"O": [1.93, 1.94, 1.96, 2.26, 2.28, 2.29]}, "guest_off_its_site_Å": 0.22, "largest_move_of_a_host_atom_Å": 0.2, "the_cell's_moment_μB": 0, "highest_filled_orbital": {"eV": 1.37, "percent_on_the_guest": 24}, "lowest_empty_orbital": {"eV": 5.48, "percent_on_the_guest": 0}}}}, "DD-RSH-CAM": {"moments_and_shares": "Hirshfeld's and Voronoi's, in our DFT code", "nearest_atoms_of_the_replaced_atom_Å": {"O": [2.06, 2.06, 2.06, 2.28, 2.29, 2.3]}, "by_charge": {"+4": {"is_settled": false, "nearest_atoms_Å": {"O": [1.8, 1.81, 1.81, 1.88, 1.88, 1.88]}, "guest_off_its_site_Å": 0.29, "largest_move_of_a_host_atom_Å": 0.38, "the_cell's_moment_μB": 0, "highest_filled_orbital": {"eV": -0.05, "percent_on_the_guest": 0}, "lowest_empty_orbital": {"eV": 6.43, "percent_on_the_guest": 9}}, "+2": {"is_settled": false, "nearest_atoms_Å": {"O": [1.88, 1.88, 1.9, 2.31, 2.34, 2.34]}, "guest_off_its_site_Å": 0.29, "largest_move_of_a_host_atom_Å": 0.21, "the_cell's_moment_μB": 0, "highest_filled_orbital": {"eV": 1.61, "percent_on_the_guest": 29}, "lowest_empty_orbital": {"eV": 6.58, "percent_on_the_guest": 0}}}}}, "structure": {"host": {"relaxed_in": "r²SCAN", "relaxed_by": "our DFT code", "cell": {"a": 5.137, "c": 13.801}, "sites": [["Li", "6a", 0, 0, 0], ["Ta", "6a", 0, 0, 0.2171], ["O", "18b", 0.0471, 0.3436, 0.286]], "starting_structure": "a measured one from the Crystallography Open Database"}, "defect_in_r²SCAN": {"supercell_vectors_Å": [[5.137, -8.898, 0.0], [-5.137, -8.898, 0.0], [-5.137, -2.966, -9.201]], "the_16_nearest_atoms_from_the_guest_by_charge_Å": {"+4": [["O", 1.62, -0.01, -0.84], ["O", -0.8, 1.41, -0.84], ["O", -0.82, -1.4, -0.84], ["O", 0.84, 1.17, 1.24], ["O", 0.59, -1.31, 1.24], ["O", -1.43, 0.14, 1.24], ["Ta", 0.0, 0.0, 2.9], ["Ta", -2.67, 1.59, 0.4], ["Ta", 2.71, 1.53, 0.4], ["Ta", -0.03, -3.11, 0.41], ["O", -3.19, 0.1, -0.92], ["O", 1.52, -2.81, -0.91], ["O", 1.68, 2.73, -0.91], ["Li", 2.59, -1.48, 1.95], ["Li", 0.01, 2.98, 1.95], ["Li", -2.59, -1.49, 1.95]], "+2": [["O", 0.87, 1.18, 1.36], ["O", 0.58, -1.37, 1.37], ["O", -1.48, 0.17, 1.38], ["O", 2.05, 0.04, -0.79], ["O", -1.07, 1.77, -0.78], ["O", -1.01, -1.82, -0.79], ["Ta", -0.01, -0.01, 2.96], ["Ta", 2.71, 1.51, 0.51], ["Ta", -0.06, -3.11, 0.51], ["Ta", -2.68, 1.59, 0.52], ["O", 1.64, 2.74, -0.78], ["O", 1.54, -2.8, -0.78], ["O", -3.2, 0.06, -0.78], ["O", 1.0, -1.32, -3.05], ["O", 0.62, 1.54, -3.06], ["O", -1.66, -0.22, -3.06]]}}}, "notes": {"on all the methods": ["Charges from +4 to +2 were calculated, in a supercell of 80 atoms whose images lie 10.3 Å apart. There, at one mean-value k-point, away from Γ, VASP relaxed 43 defect structures with PBEsol, and then, with r²SCAN, the best at each charge that the defect held. A relaxation stops, often at its first step in the second functional, once it is predicted to gain under 4 meV more in the first or 8 meV in the second (16 after its first step), and that gain is counted. One that runs out of steps may have up to 50 meV left. The size correction (after Kumagai and Oba) uses a static permittivity of 34 to 39 by axis. Of the structures in PBEsol, 24 began from random distortions, at charges of +4 and +2. Where PBEsol left other forms near the best there, the lowest few were relaxed in r²SCAN too. Last, two in PBEsol began from the best structure of a nearby charge. That stage found no clearly lower state that is counted. Since the first supercell's size can decide between close structures, two more of them, at charges of +4 and +2, were relaxed in r²SCAN in a larger one too. For the charge +4 such a structure lies 0.30 eV (6% of HSE06's gap) below the earlier choice there, and 0.07 eV above it in the first supercell. It takes that one's place in both cells. A structure that was replaced didn't go on to the hybrids, in which it could be the lower.", "Only the nearest neighbours are listed, so longer bonds may be left out.", "Every value leaves out spin–orbit coupling, which in r²SCAN narrows the host's gap by 0.12 eV (3%).", "The host was relaxed with its symmetry kept. On a coarser k-mesh that both codes took, VASP's gap with the supercell's PAW files differs from our DFT code's in HSE06 by −0.098 eV (−1.8%), and in DD-RSH-CAM by −0.198 eV (−3.0%). The conduction-band bottom is set by our DFT code's gap, so depths below it from VASP's cells would change by as much against VASP's own.", "DD-RSH-CAM's share of exact exchange comes from the electronic permittivity in r²SCAN, and wasn't made self-consistent. Fitted to the screening in the random-phase approximation on r²SCAN's bands, its inverse range is 1.42 Å⁻¹.", "The search can still miss a lower structure. In 91 settled defects of a random sample, twelve further random starting structures at each charge that they held lowered the least energy at some Fermi level by over 0.1 eV in 11, in r²SCAN's first supercell. The median of those falls was 0.4 eV (17% of the gap), and the largest 1.9 eV. Counting unstable charges too, 27 of 424 states fell by over 0.1 eV. This record's values include no such further random structures.", "To scale any error here, 0.1 eV is 1.8% of this crystal's gap in HSE06. The tests and other runs of ours that the methods' notes cite mostly used earlier builds of the programs."], "on r²SCAN": ["Aligned by the mean electrostatic potential, HSE06's valence-band top lies 0.72 eV below r²SCAN's, and its conduction-band bottom 0.38 eV above r²SCAN's, whose gap is 4.33 eV with the supercell's settings. Unless it is said below, a deep level stays put while those edges move, so its depth changes by that edge's shift.", "With r²SCAN, VASP also relaxed the states that are stable or nearly so in a larger supercell, of 190 atoms whose images lie 13.7 Å apart, and corrected them likewise. That changed their energies by −0.03 eV at +4, −0.01 eV at +3 and 0.00 eV at +2. The results include those changes, while the structures are the first cell's. Any other charge takes the change of the nearest one that was repeated, or of that one's earlier structure where the larger cell chose another. Counting from the valence-band top, and with the structures that the larger cell chose, the first cell alone gave (+4/+2) at 2.91 eV; (+2/+1) not settled; (+1/0) not settled.", "The level (+4/+2) takes more than one electron at once (negative U), and there the charge +3 lies 0.59 eV higher. It isn't known whether the defect can turn negative.", "At a charge of +4, it has 6 O at 1.82 to 1.90 Å, where Li had 6 O at 2.04 to 2.28 Å. At a charge of +2, it has 6 O at 2.00 to 2.22 Å, where Li had 6 O at 2.04 to 2.28 Å.", "These further numbers aren't settled. With a calculated band mass of 1.6 free-electron masses, a hydrogen-like model would bind the electron at a charge of +1 by roughly 0.063 eV.", "Whether a charge more negative than +2 is stable isn't known, since that turns on an energy that this method can't give.", "These numbers aren't settled, and are only for information. With the Fermi level at the valence-band top, the formation energy came out at 0.56 eV or less at a charge of +1 and 5.98 eV or less at 0. A bound isn't a run's energy, but that of the next charge with a weakly bound carrier added.", "O₂ is taken as no richer than at 1000 K and 1 bar, and all else is at 0 K. With the Fermi level less than 2.67 eV above the valence-band top its energy is below zero, so it would form until it had pushed the Fermi level back.", "In such a compound of Ta, HSE06's gap may be too wide as well as too narrow, and the levels' depths err with it. The edges' error also passes into the formation energies of charged states, and of those with a shallow or localised carrier.", "The chemical potentials rest on energies at 0 K in r²SCAN, by our DFT code, of the elements, the host and any competing phases, each relaxed within its symmetry and searched for lower magnetic states in small cells. Those phases were picked from lists of known and predicted crystals by earlier calculations and learned potentials' estimates, so one may have been missed. Unmeasured cells that seem to be only the host with a little of the guest weren't counted."], "on HSE06": ["Our DFT code then relaxed the perfect cell and three of the defect's structures in HSE06, on the same lattice. The perfect cell's atoms moved by up to 0.02 Å, which gained 0.08 eV, and the defect's structures were given the same moves beforehand. The valence-band top and the gap of 5.43 eV are HSE06's by our DFT code for the crystal's own cell, whose atoms were relaxed likewise, but on a k-mesh and with its symmetry kept. That narrowed the gap by 0.01 eV.", "The study in r²SCAN has these doubts. Whether a charge more negative than +2 is stable isn't known, since that turns on an energy that this method can't give. The hybrid started only from its structures, so a level beside a charge of +1 and 0 isn't settled here either.", "At each structure's end our DFT code searched for a lower electronic state, with the net spin free. The atoms were held in that search, so it can miss a state that is lower only once they have moved. For the states that count it found none more than 0.03 eV lower.", "With r²SCAN, VASP also relaxed the states that are stable or nearly so in a larger supercell, of 190 atoms whose images lie 13.7 Å apart, and corrected them likewise. That changed their energies by −0.03 eV at +4, −0.01 eV at +3 and 0.00 eV at +2. HSE06 wasn't run in that cell, and its energies at those charges are given the same changes. Any other charge takes the change of the nearest one that was repeated, or of that one's earlier structure where the larger cell chose another.", "As the Fermi level rises through the gap, the defect's charge seems to go from +4 to +2, then +1, then 0. (+4/+2) lies 2.98 eV above the valence-band top and 2.45 eV below the conduction-band bottom. It takes more than one electron at once (negative U), and there the charge +3 lies 0.73 eV higher. (+2/+1) isn't settled: at a charge of +1, its electron might trap itself in so polar a crystal, and no distortion that would trap it was calculated. (+1/0) isn't settled: at a charge of +1, its electron might trap itself in so polar a crystal, and no distortion that would trap it was calculated. It isn't known whether the defect can turn negative.", "Counting from the valence-band top, the study from r²SCAN's energies, in HSE06's gap of 5.44 eV on r²SCAN's structure, has (+4/+2) at 2.92 eV; (+2/+1) not settled; (+1/0) not settled. Not all of that study's levels are settled.", "At a charge of +4, it has 6 O at 1.81 to 1.89 Å, where Li had 6 O at 2.05 to 2.29 Å, and lies 0.3 Å off the site. At a charge of +2, it has 6 O at 1.93 to 2.29 Å, where Li had 6 O at 2.05 to 2.29 Å.", "The defect's own relaxation in HSE06 gained 0.03 eV at +4, 0.03 eV at +3 and 0.08 eV at +2.", "In such a compound of Ta, HSE06's gap may be too wide as well as too narrow, and the levels' depths err with it."], "on DD-RSH-CAM": ["Our DFT code then relaxed the perfect cell and three of the defect's structures in DD-RSH-CAM, on the same lattice. The perfect cell's atoms moved by up to 0.04 Å, which gained 0.30 eV, and the defect's structures were given the same moves beforehand. The valence-band top and the gap of 6.54 eV are DD-RSH-CAM's by our DFT code for the crystal's own cell, whose atoms were relaxed likewise, but on a k-mesh and with its symmetry kept. That narrowed the gap by 0.01 eV. DD-RSH-CAM's share of exact exchange falls from 100% at short range to 22% at long range, which is the inverse of the crystal's electronic permittivity, and is half way between at 0.3 Å. Where a band edge is made of d levels whose shell isn't full, DD-RSH-CAM's gap can be far too wide: by 1 to 3 eV in the monoxides from MnO to NiO (Liu et al., 2020, J. Phys.: Condens. Matter 32, 015502). In our tests it is 0.7 eV too wide in TiO₂, whose shell is empty, and in LiCoO₂, whose cobalt has no moment, it is 6.5 eV where HSE06 gives 4.2.", "The study in r²SCAN has these doubts. Whether a charge more negative than +2 is stable isn't known, since that turns on an energy that this method can't give. The hybrid started only from its structures, so a level beside a charge of +1 and 0 isn't settled here either.", "At each structure's end our DFT code searched for a lower electronic state, with the net spin free. The atoms were held in that search, so it can miss a state that is lower only once they have moved. For the states that count it found none more than 0.03 eV lower.", "With r²SCAN, VASP also relaxed the states that are stable or nearly so in a larger supercell, of 190 atoms whose images lie 13.7 Å apart, and corrected them likewise. That changed their energies by −0.03 eV at +4, −0.01 eV at +3 and 0.00 eV at +2. DD-RSH-CAM wasn't run in that cell, and its energies at those charges are given the same changes. Any other charge takes the change of the nearest one that was repeated, or of that one's earlier structure where the larger cell chose another.", "As the Fermi level rises through the gap, the defect's charge seems to go from +4 to +2, then +1, then 0. (+4/+2) lies 3.89 eV above the valence-band top and 2.65 eV below the conduction-band bottom. It takes more than one electron at once (negative U), and there the charge +3 lies 0.85 eV higher. (+2/+1) isn't settled: at a charge of +1, its electron might trap itself in so polar a crystal, and no distortion that would trap it was calculated. (+1/0) isn't settled: at a charge of +1, its electron might trap itself in so polar a crystal, and no distortion that would trap it was calculated. It isn't known whether the defect can turn negative.", "Counting from the valence-band top, the study from r²SCAN's energies, in HSE06's gap of 5.4 eV, has (+4/+2) at 2.92 eV; (+2/+1) not settled; (+1/0) not settled. That puts (+4/+2) 2.51 eV below HSE06's conduction-band bottom. Not all of that study's levels are settled.", "At a charge of +4, it has 6 O at 1.80 to 1.88 Å, where Li had 6 O at 2.06 to 2.29 Å, and lies 0.3 Å off the site. At a charge of +2, it has 3 O at 1.88 Å, where Li had 6 O at 2.06 to 2.29 Å (of which 3 O are now 2.31 to 2.34 Å away), and lies 0.3 Å off the site.", "The defect's own relaxation in DD-RSH-CAM gained 0.15 eV at +4, 0.14 eV at +3 and 0.22 eV at +2."]}, "run_times": ["HSE06 single point, with a search for lower states, in our DFT code (80 atoms): 482 s on 8 vCPUs (AMD EPYC).", "HSE06 relaxation, with a search for lower states, in our DFT code, 4 runs (80 atoms): 239 to 1,322 s each on 8 vCPUs (AMD EPYC).", "HSE06 band edges of the host in our DFT code (10 atoms): 16 s on 16 vCPUs (AMD EPYC).", "HSE06 relaxation of the host's own cell in our DFT code (10 atoms): 72 s on 8 vCPUs (Intel Xeon).", "HSE06 band edges of the host in our DFT code (10 atoms): 183 s on 8 vCPUs (Intel Xeon).", "DD-RSH-CAM single point, with a search for lower states, in our DFT code (80 atoms): 613 s on 8 vCPUs (AMD EPYC).", "DD-RSH-CAM relaxation, with a search for lower states, in our DFT code, 4 runs (80 atoms): 610 to 2,838 s each on 8 vCPUs (AMD EPYC, Intel Xeon).", "DD-RSH-CAM band edges of the host in our DFT code (10 atoms): 32 s on 16 vCPUs (AMD EPYC).", "DD-RSH-CAM relaxation of the host's own cell in our DFT code (10 atoms): 115 s on 8 vCPUs (AMD EPYC).", "DD-RSH-CAM band edges of the host in our DFT code (10 atoms): 120 s on 8 vCPUs (AMD EPYC).", "HSE06 single point of a reference in our DFT code, 2 runs (1 to 2 atoms): 10 to 57 s each on 8 vCPUs (AMD EPYC).", "r²SCAN single point, with a search for lower states, in our DFT code, 3 runs (80 atoms): 51 to 129 s each on 8 vCPUs (AMD EPYC, Intel Xeon).", "r²SCAN single point of a reference in our DFT code, 2 runs (1 to 2 atoms): 3 to 6 s each on 8 vCPUs (AMD EPYC).", "G₀W₀ of the host in our DFT code (10 atoms): 7 s on 16 vCPUs (AMD EPYC).", "G₀W₀ of a doped supercell in our DFT code, 2 runs (80 atoms): 85 to 143 s each on 16 vCPUs (AMD EPYC, Intel Xeon)."]}